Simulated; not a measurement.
{"formula": "BaNiRu2O8", "space_group": "C2/m", "property": "Mössbauer parameters", "of": {"nucleus": "99Ru"}, "method": {"name": "r²SCAN", "program": "dft", "known_error": "In our tests its isomer shifts missed 11 measured ones by 0.06 mm/s on average, of a range of 1.9."}, "notes": ["Those differ slightly, which adds to the error of any difference between the runs, and can by itself fail a check.", "The parameters are for atoms at rest. Velocities are for the γ ray of 89.4 keV. They are calculated without the U, on the structure and in the magnetic order that r²SCAN+U gave. The coupling is eQVzz, for the excited level's tabulated quadrupole moment Q of +231 mb (Stone, IAEA, INDC(NDS)-0833, 2021).", "The hyperfine field rests on the calculated magnetic order, leaves out its orbital and dipolar parts, which can be as large, and isn't given as a value. In our tests on two oxides, with parallel spins, it was 0.9 and 2.9 times the measured one.", "The isomer shift is against Ru metal, from the density at the nucleus by a straight line that is fitted to the measured shifts of 11 sites. Four of those are complex ions, which we calculated in salts of our own choice. We haven't compared this nucleus's calculated couplings with measured ones.", "The gradients are those of the magnetic state, whose order, uneven filling of the orbitals or slight distortion can give a site a gradient or an asymmetry that the structure's symmetry forbids.", "The gradient at Ru depends on how its open d shell is filled, which spin–orbit coupling, left out here, can change. In our tests on four salts of Fe with nearly degenerate d orbitals, the splittings were mostly 1.6 to 3 times too large.", "The remaining notes are on the crystal's structure and ground state.", "r²SCAN+U can choose the wrong magnetic order, or give one to a crystal that really has none."], "caution": "The crystal's structure or ground state is in some doubt; see the notes after the results.", "values": {"sites": {"Ru": {"isomer_shift_mm_per_s": 0.41, "quadrupole_coupling_mm_per_s": 0.33, "Vzz_1e21_V_per_m2": 4.26, "asymmetry": 0.22, "Vzz_axis": "at 74° to its shortest bond (to O)", "contact_hyperfine_field_T": null}}}, "structure": {"cell": {"a": 8.417, "b": 5.719, "c": 7.724, "beta": 95.92}, "sites": [["Ba", "2a", 0, 0, 0], ["Ni", "2c", 0, 0, 0.5], ["Ru", "4i", 0.3833, 0, 0.7008], ["O", "4i", 0.2362, 0, 0.5238], ["O", "4i", 0.3117, 0, 0.9087], ["O", "8j", -0.0007, 0.2408, 0.3038]], "relaxed_in": "r²SCAN+U (U = 2.4 eV on Ni)", "starting_structure": "a calculated one from the Alexandria database"}, "ground_state": {"method": "r²SCAN+U", "program": "dft", "energy_above_hull_meV_per_atom": 88, "magnetic_order": "antiferromagnetic"}, "notes_on_the_results": {"notes": ["At Ru the calculation gives a contact hyperfine field of size 28.5 T.", "By Löwdin's projections, Ru's d orbitals hold 5.97 electrons, and dxy + dx²−y² − (dxz + dyz)/2 − dz² is −0.02, with z along the axis of Vzz. These counts move charge from anions to cations, so they compare only between sites with like neighbours, and to about 0.03 electron. A positive imbalance makes Vzz more positive, but uneven p orbitals, which aren't counted, often outweigh it.", "The remaining notes are on the crystal's structure and ground state.", "The crystal has moments on Ru, which has no U, and in our tests on such compounds the gap in r²SCAN+U was typically a third of HSE06's.", "The ground state leaves out spin–orbit coupling, which is strong on Ru, and can change or remove the moments, and with them the order and any gap."]}, "run_times": {"this_property": ["r²SCAN single point, 2 runs (24 atoms, spin-polarised): 8 s (30 k-points) and 22 s (120 k-points) on 16 vCPUs (AMD EPYC).", "r²SCAN single point with electric field gradients (24 atoms, 120 k-points, spin-polarised): 25 s on 16 vCPUs (AMD EPYC).", "r²SCAN single point (24 atoms, 120 k-points, spin-polarised): 38 s on 16 vCPUs (AMD EPYC).", "Together these used 25 vCPU-minutes."]}}